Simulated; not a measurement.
{"formula": "Fe2MnGa", "space_group": "I4/mmm", "property": "surface energy and work function", "of": {"face": "(1 1 2)", "termination": "Fe2MnGa, with Fe2MnGa at 2.14 Å beneath it as cut"}, "method": {"name": "r²SCAN on a slab", "program": "dft", "known_error": "In our r²SCAN tests on four faces of Fe and Ni, work functions were 0.25 to 1.0 eV too low, and Fe's mean surface energy matched measurement; other magnets' are untested."}, "notes": ["The slab was started in the crystal's magnetic order, and no other was tried at the face.", "The surface stress is rough: in our test on one face of a metal, it went from 0.8 to 1.9 N/m with the mesh and the thickness.", "The moments are sizes, for each element's outermost atoms, however deep those lie. Each is within a sphere whose radius is about 0.4 of its atom's shortest bond, so a change in that bond at the face changes the value by that alone.", "The cut breaks 16.8 Fe–Ga (2.64 to 2.66 Å), 16.8 Fe–Mn (2.65 to 2.66 Å), 8.4 Fe–Fe (2.57 Å) and 8.4 Mn–Ga (2.57 Å) bonds per nm², for the two new faces together.", "The slab is bare and stoichiometric. A learned potential (PET-OMat) chose its cut and starting positions, from which r²SCAN relaxed it. A reconstruction may have been missed, and no other thickness was tried.", "The remaining notes are on the crystal's structure and ground state.", "r²SCAN puts the magnetic metals Cr, Fe and Co too low in energy beside many of their compounds, so one that has been made can seem unstable, most of all where that element is among its competing phases.", "r²SCAN can give a metal moments that are too large, or that the real one lacks, and can choose the wrong order."], "caution": "The crystal's structure or ground state is in some doubt; see the notes after the results.", "structure": {"cell": {"a": 3.628, "c": 7.751}, "sites": [["Fe", "4d", 0, 0.5, 0.25], ["Mn", "2a", 0, 0, 0], ["Ga", "2b", 0, 0, 0.5]], "relaxed_in": "r²SCAN", "starting_structure": "a calculated one from the Materials Project", "slab": {"atoms": 40, "thickness_A": 10.7, "surface_cell": {"a": 5.13, "b": 9.3, "gamma": 90.0}}}, "values": {"surface_energy_J_per_m2": 1.67, "work_function_eV": 4.62, "tensile_surface_stress_averaged_over_directions_N_per_m": 1.8, "outer_atoms_move_out_from_slab_middle_A": {"Ga": 0.16, "Mn": 0.16, "Fe": -0.1}, "moment_within_spheres_of_topmost_atoms_μB": {"Mn": 3.79, "Fe": 2.79}, "their_moment_within_spheres_in_the_crystal_μB": {"Mn": 3.5, "Fe": 2.62}}, "ground_state": {"method": "r²SCAN", "program": "dft", "energy_above_hull_meV_per_atom": 88, "magnetic_order": "antiferromagnetic", "kind_of_order_is_decided_in_this_method": false}, "notes_on_the_results": {"notes": ["The remaining notes are on the crystal's structure and ground state.", "The crystal's relaxation began in space group Fm-3m with 4 atoms in the primitive cell, and didn't keep that symmetry.", "The magnetic order is undecided, since a start with parallel spins from this structure ends lower.", "Relaxed from the crystal's structure, a start with parallel spins ends as low or lower, so the magnetic order is in doubt."]}, "run_times": {"this_property": ["The learned potential PET-OMat, first guess at the structure, which DFT may not use (8 atoms): 8 s on 4 vCPUs (AMD EPYC).", "The learned potential PET-OMat, screening and relaxations of candidate slabs, 3 runs (at most 96 atoms): from 38 s (1 face) to 3.4 min (13 faces) on 16 vCPUs (AMD EPYC), summing to 4.8 min.", "r²SCAN relaxation in a fixed cell, 5 runs (spin-polarised, cell with vacuum): from 48 s (16 atoms, 100 k-points, 5 steps) to 18 min (64 atoms, 30 k-points, 6 steps) on 16 vCPUs (Intel Xeon), summing to 31 min.", "r²SCAN single point, 9 runs (spin-polarised): from 18 s (8 atoms, 2,025 k-points) to 11 min (64 atoms, 60 k-points, cell with vacuum) on 16 vCPUs (Intel Xeon), summing to 25 min.", "Together these used 16 vCPU-hours.", "These runs were for 5 cuts of its faces together."]}}